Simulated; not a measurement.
{"material": "Ir(111) on NiSi(011) (MnP structure)", "family": "metal films on ceramics with which they would react", "design": {"metal": "Ir(111)", "substrate": "NiSi(011)"}, "interface": "Ir(111) on NiSi(011) (MnP structure)", "metal_structure": "fcc", "model": "A clean film on a clean face, at 0 K. It is strained to a common cell with at least six of its atoms to a layer, and never to a smaller one or a multiple of that, even where the two lattices match, so it usually meets the face at many different sites. The work of adhesion is the work to part them, or twice the metal's surface energy if that is less. The contact angle follows from it by the Young–Dupré equation.", "method": "r²SCAN+rVV10 with PAW at 450 eV, in the DFT code. The learned potential PET-MAD searched for the face's reconstruction and the film's placing, and DFT relaxed the lowest that it found, with the ceramic's lower half held and the film's outer layers rigid. There is no dipole correction. Each material's crystal and surface energy, and an insulator's band edges, were calculated once beforehand, and aren't among this design's timed runs.", "check_against_measurements": {"summary": "This method failed its check. On 45 pairs that would react, changes in the work of adhesion were 1.3 J/m² from those of liquid drops, mostly read at second hand, where 0.45 was allowed and predicting none gives 0.94. Under half of the large changes had the right sign. The drops' works were divided by 0.78, for temperature. A real drop lies on the products of its reaction, while this film lies on the unreacted crystal. The angle was not scored, and the height and any barrier are unchecked.", "properties": {}}, "work_of_adhesion_J_per_m2": 4.24, "work_to_part_J_per_m2": 4.24, "work_to_part_before_sides_relax_J_per_m2": 4.55, "work_to_part_by_PET_MAD_J_per_m2": 3.58, "given_back_as_sides_relax_J_per_m2": {"film": 0.14, "ceramic": 0.17}, "contact_angle_degrees": 63, "metal_surface_energy_J_per_m2": 2.91, "ceramic_surface_energy_mean_of_both_faces_J_per_m2": 1.97, "first_layer_above_highest_ceramic_atom_angstrom": 1.74, "first_layer_to_nearest_ceramic_atom": {"Ir–Si": {"least_angstrom": 2.26, "mean_angstrom": 2.43, "film_atoms": 15, "film_atoms_near_the_least": 14, "near_means_within_angstrom": 0.35}, "Ir–Ni": {"least_angstrom": 2.68, "mean_angstrom": 2.87, "film_atoms": 15, "film_atoms_near_the_least": 13, "near_means_within_angstrom": 0.35}}, "in_the_top_angstrom_of_a_cell_of_the_bare_face": "2 Si and 4 Ni", "area_angstrom2": 99.2, "film_principal_strains": [0.0271, 0.0114], "angle_as_laid_between_film_shortest_in_plane_bond_and_face_shortest_repeat_degrees": 9.0, "k_mesh": [3, 2, 1], "crystals": ["NiSi is indexed in Pnma, with a = 5.106 Å, b = 3.337 Å, c = 5.549 Å, as DFT relaxed it. It started from the Crystallography Open Database's entry 2300558, which PET-MAD relaxed first."], "structure_relaxed_by_PET_MAD": {"cell_angstrom": [[5.106, 6.475, 0.0], [-10.213, 6.475, 0.0], [0.0, 0.0, 26.765]], "elements": ["Si", "Si", "Si", "Si", "Si", "Si", "Ni", "Ni", "Ni", "Ni", "Ni", "Ni", "Ni", "Ni", "Ni", "Ni", "Ni", "Ni", "Si", "Si", "Si", "Si", "Si", "Si", "Si", "Si", "Si", "Si", "Si", "Si", "Ni", "Ni", "Ni", "Ni", "Ni", "Ni", "Ni", "Ni", "Ni", "Ni", "Ni", "Ni", "Si", "Si", "Si", "Si", "Si", "Si", "Si", "Si", "Si", "Si", "Si", "Si", "Ni", "Ni", "Ni", "Ni", "Ni", "Ni", "Ni", "Ni", "Ni", "Ni", "Ni", "Ni", "Si", "Si", "Si", "Si", "Si", "Si", "Ir", "Ir", "Ir", "Ir", "Ir", "Ir", "Ir", "Ir", "Ir", "Ir", "Ir", "Ir", "Ir", "Ir", "Ir", "Ir", "Ir", "Ir", "Ir", "Ir", "Ir", "Ir", "Ir", "Ir", "Ir", "Ir", "Ir", "Ir", "Ir", "Ir", "Ir", "Ir", "Ir", "Ir", "Ir", "Ir", "Ir", "Ir", "Ir", "Ir", "Ir", "Ir", "Ir", "Ir", "Ir", "Ir", "Ir", "Ir", "Ir", "Ir", "Ir", "Ir", "Ir", "Ir", "Ir", "Ir", "Ir", "Ir", "Ir", "Ir"], "positions_angstrom": [[-1.682, 9.286, 5.5], [-6.788, 9.286, 5.5], [-1.682, 2.811, 5.5], [-5.974, 6.049, 5.501], [4.239, 6.049, 5.501], [-0.868, 6.049, 5.501], [-5.103, 7.994, 6.281], [0.003, 1.52, 6.281], [0.003, 7.994, 6.281], [-2.553, 11.231, 6.278], [2.553, 4.756, 6.278], [-2.553, 4.756, 6.278], [-5.17, 4.122, 6.485], [-5.17, 10.596, 6.485], [-0.064, 4.122, 6.485], [-2.487, 7.359, 6.486], [-7.593, 7.359, 6.486], [2.62, 7.359, 6.486], [-9.283, 6.051, 7.211], [0.93, 6.051, 7.211], [-4.177, 6.051, 7.211], [-3.479, 9.289, 7.211], [1.627, 2.815, 7.211], [-3.479, 2.815, 7.211], [-6.713, 4.282, 8.248], [-6.713, 10.757, 8.248], [-1.606, 4.282, 8.248], [-0.946, 7.519, 8.248], [-6.053, 7.519, 8.248], [-0.946, 1.044, 8.248], [-5.066, 9.448, 8.989], [0.041, 2.973, 8.989], [0.041, 9.448, 8.989], [-7.7, 6.211, 8.989], [2.513, 6.211, 8.989], [-2.594, 6.211, 8.989], [-5.139, 5.661, 9.364], [-5.11, 12.117, 9.341], [-0.027, 5.64, 9.348], [-2.518, 8.892, 9.342], [-7.622, 8.904, 9.318], [-2.547, 2.418, 9.31], [-4.157, 7.587, 10.15], [-9.265, 7.593, 10.061], [0.894, 7.576, 10.134], [-3.483, 10.792, 10.205], [1.586, 4.31, 10.205], [-3.503, 4.337, 10.169], [-0.965, 9.214, 11.141], [-6.046, 9.239, 11.068], [-0.935, 2.822, 11.013], [-6.753, 5.941, 11.123], [3.483, 5.885, 11.012], [-1.624, 5.982, 11.096], [-5.052, 11.172, 11.941], [0.056, 4.695, 11.995], [-5.073, 4.64, 11.966], [-2.626, 7.908, 11.935], [-7.728, 7.936, 11.81], [2.521, 7.929, 11.73], [-2.525, 10.577, 12.3], [2.588, 4.026, 12.231], [-2.474, 4.052, 12.172], [-0.06, 7.244, 12.209], [-5.174, 7.268, 12.131], [-0.115, 0.824, 11.982], [-4.313, 9.241, 12.863], [0.654, 2.712, 12.919], [0.941, 9.158, 12.844], [-8.615, 6.215, 12.9], [1.954, 6.114, 12.857], [-3.416, 5.984, 12.923], [-7.677, 14.457, 14.51], [-6.009, 16.626, 14.592], [-8.712, 17.074, 14.638], [-11.435, 17.492, 14.628], [-4.406, 18.781, 14.714], [-6.974, 19.25, 14.687], [-9.814, 19.68, 14.723], [-12.417, 20.081, 14.642], [-4.999, 13.984, 14.639], [-5.343, 21.337, 14.716], [-7.936, 21.801, 14.635], [-10.82, 22.217, 14.727], [-3.175, 16.196, 14.744], [-9.098, 24.255, 14.659], [-1.59, 18.339, 14.585], [-6.478, 13.435, 16.865], [-4.782, 15.592, 16.876], [-7.495, 16.029, 16.86], [-10.217, 16.466, 16.882], [-3.09, 17.784, 16.892], [-5.828, 18.15, 16.93], [-8.52, 18.637, 16.91], [-11.262, 19.031, 16.897], [-13.971, 19.475, 16.873], [-4.088, 20.35, 16.881], [-6.834, 20.77, 16.938], [-9.536, 21.21, 16.898], [-12.294, 21.624, 16.95], [-7.826, 23.364, 16.878], [-10.57, 23.788, 16.911], [-5.239, 12.428, 19.052], [-3.537, 14.586, 19.052], [-6.26, 15.018, 19.052], [-8.984, 15.45, 19.052], [-1.835, 16.744, 19.052], [-4.558, 17.176, 19.052], [-7.282, 17.608, 19.052], [-10.005, 18.04, 19.052], [-12.728, 18.471, 19.052], [-2.856, 19.334, 19.052], [-5.58, 19.766, 19.052], [-8.303, 20.198, 19.052], [-11.026, 20.629, 19.052], [-6.601, 22.356, 19.052], [-9.324, 22.788, 19.052], [-7.736, 14.442, 21.265], [-6.034, 16.601, 21.265], [-8.757, 17.032, 21.265], [-11.48, 17.464, 21.265], [-4.331, 18.759, 21.265], [-7.055, 19.191, 21.265], [-9.778, 19.622, 21.265], [-12.502, 20.054, 21.265], [-5.012, 14.011, 21.265], [-5.353, 21.349, 21.265], [-8.076, 21.78, 21.265], [-10.8, 22.212, 21.265], [-3.31, 16.169, 21.265], [-9.097, 24.37, 21.265], [-1.608, 18.327, 21.265]]}, "structure_relaxed_by_DFT": {"cell_angstrom": [[5.106, 6.475, 0.0], [-10.213, 6.475, 0.0], [0.0, 0.0, 26.765]], "elements": ["Si", "Si", "Si", "Si", "Si", "Si", "Ni", "Ni", "Ni", "Ni", "Ni", "Ni", "Ni", "Ni", "Ni", "Ni", "Ni", "Ni", "Si", "Si", "Si", "Si", "Si", "Si", "Si", "Si", "Si", "Si", "Si", "Si", "Ni", "Ni", "Ni", "Ni", "Ni", "Ni", "Ni", "Ni", "Ni", "Ni", "Ni", "Ni", "Si", "Si", "Si", "Si", "Si", "Si", "Si", "Si", "Si", "Si", "Si", "Si", "Ni", "Ni", "Ni", "Ni", "Ni", "Ni", "Ni", "Ni", "Ni", "Ni", "Ni", "Ni", "Si", "Si", "Si", "Si", "Si", "Si", "Ir", "Ir", "Ir", "Ir", "Ir", "Ir", "Ir", "Ir", "Ir", "Ir", "Ir", "Ir", "Ir", "Ir", "Ir", "Ir", "Ir", "Ir", "Ir", "Ir", "Ir", "Ir", "Ir", "Ir", "Ir", "Ir", "Ir", "Ir", "Ir", "Ir", "Ir", "Ir", "Ir", "Ir", "Ir", "Ir", "Ir", "Ir", "Ir", "Ir", "Ir", "Ir", "Ir", "Ir", "Ir", "Ir", "Ir", "Ir", "Ir", "Ir", "Ir", "Ir", "Ir", "Ir", "Ir", "Ir", "Ir", "Ir", "Ir", "Ir"], "positions_angstrom": [[-1.682, 9.286, 5.5], [-6.788, 9.286, 5.5], [-1.682, 2.811, 5.5], [-5.974, 6.049, 5.501], [4.239, 6.049, 5.501], [-0.868, 6.049, 5.501], [-5.103, 7.994, 6.281], [0.003, 1.52, 6.281], [0.003, 7.994, 6.281], [-2.553, 11.231, 6.278], [2.553, 4.756, 6.278], [-2.553, 4.756, 6.278], [-5.17, 4.122, 6.485], [-5.17, 10.596, 6.485], [-0.064, 4.122, 6.485], [-2.487, 7.359, 6.486], [-7.593, 7.359, 6.486], [2.62, 7.359, 6.486], [-9.283, 6.051, 7.211], [0.93, 6.051, 7.211], [-4.177, 6.051, 7.211], [-3.479, 9.289, 7.211], [1.627, 2.815, 7.211], [-3.479, 2.815, 7.211], [-6.713, 4.282, 8.248], [-6.713, 10.757, 8.248], [-1.606, 4.282, 8.248], [-0.946, 7.519, 8.248], [-6.053, 7.519, 8.248], [-0.946, 1.044, 8.248], [-5.066, 9.448, 8.989], [0.041, 2.973, 8.989], [0.041, 9.448, 8.989], [-7.7, 6.211, 8.989], [2.513, 6.211, 8.989], [-2.594, 6.211, 8.989], [-5.145, 5.649, 9.346], [-5.114, 12.106, 9.319], [-0.032, 5.636, 9.33], [-2.513, 8.889, 9.324], [-7.616, 8.906, 9.318], [-2.542, 2.415, 9.302], [-4.146, 7.578, 10.124], [-9.254, 7.586, 10.033], [0.902, 7.567, 10.122], [-3.49, 10.786, 10.188], [1.576, 4.317, 10.2], [-3.511, 4.338, 10.146], [-0.941, 9.164, 11.139], [-6.024, 9.192, 11.074], [-0.914, 2.764, 11.018], [-6.759, 5.889, 11.115], [3.49, 5.842, 11.011], [-1.633, 5.927, 11.101], [-5.036, 11.129, 11.934], [0.055, 4.652, 11.996], [-5.075, 4.598, 11.972], [-2.603, 7.868, 11.924], [-7.712, 7.901, 11.798], [2.542, 7.882, 11.709], [-2.517, 10.51, 12.266], [2.596, 3.981, 12.197], [-2.48, 3.996, 12.126], [-0.055, 7.184, 12.174], [-5.17, 7.212, 12.072], [-0.086, 0.767, 11.93], [-4.31, 9.175, 12.835], [0.656, 2.654, 12.881], [0.969, 9.092, 12.814], [-8.589, 6.168, 12.868], [1.973, 6.077, 12.84], [-3.416, 5.941, 12.875], [-7.697, 14.424, 14.518], [-6.028, 16.592, 14.56], [-8.74, 17.044, 14.589], [-11.464, 17.466, 14.612], [-4.427, 18.744, 14.665], [-6.997, 19.225, 14.645], [-9.83, 19.645, 14.667], [-12.435, 20.061, 14.624], [-5.02, 13.958, 14.594], [-5.367, 21.307, 14.662], [-7.944, 21.789, 14.618], [-10.842, 22.184, 14.676], [-3.2, 16.172, 14.701], [-9.115, 24.23, 14.624], [-1.608, 18.304, 14.582], [-6.502, 13.41, 16.809], [-4.801, 15.568, 16.818], [-7.514, 16.009, 16.8], [-10.238, 16.445, 16.817], [-3.102, 17.766, 16.835], [-5.843, 18.126, 16.858], [-8.532, 18.614, 16.846], [-11.279, 19.017, 16.836], [-13.991, 19.451, 16.82], [-4.101, 20.325, 16.824], [-6.865, 20.741, 16.87], [-9.556, 21.194, 16.838], [-12.313, 21.592, 16.887], [-7.844, 23.354, 16.821], [-10.586, 23.768, 16.848], [-5.259, 12.407, 18.984], [-3.557, 14.565, 18.984], [-6.28, 14.997, 18.984], [-9.004, 15.428, 18.984], [-1.855, 16.723, 18.984], [-4.578, 17.155, 18.984], [-7.302, 17.587, 18.984], [-10.025, 18.018, 18.984], [-12.748, 18.45, 18.984], [-2.876, 19.313, 18.984], [-5.599, 19.745, 18.984], [-8.323, 20.176, 18.984], [-11.046, 20.608, 18.984], [-6.621, 22.335, 18.984], [-9.344, 22.766, 18.984], [-7.756, 14.421, 21.198], [-6.053, 16.579, 21.198], [-8.777, 17.011, 21.198], [-11.5, 17.443, 21.198], [-4.351, 18.738, 21.198], [-7.075, 19.169, 21.198], [-9.798, 19.601, 21.198], [-12.522, 20.033, 21.198], [-5.032, 13.99, 21.198], [-5.372, 21.328, 21.198], [-8.096, 21.759, 21.198], [-10.819, 22.191, 21.198], [-3.33, 16.148, 21.198], [-9.117, 24.349, 21.198], [-1.628, 18.306, 21.198]]}, "notes_on_the_results": {"warnings": ["The ceramic itself would cleave for less than the work of adhesion, at 3.94 J/m².", "By PET-MAD's energies of known phases, these two would react, by 0.23 eV an atom. This is their contact before any new phase has grown."]}, "run_times": ["search of a film's placings with PET-MAD (132 atoms): 69 s on 16 vCPUs (AMD EPYC).", "r²SCAN+rVV10 relaxation of a slab, 5 runs (60 to 132 atoms): 64 to 784 s each on 16 vCPUs (Intel Xeon)."]}